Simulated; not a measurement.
{"formula": "AgNiRhF6", "space_group": "P4_2nm", "property": "piezoelectric response", "method": {"name": "r²SCAN+U (U = 2.4 eV on Ni), from the Berry phases and stresses of strained cells, the Born charges and the vibrations at Γ, at 0 K", "program": "dft", "known_error": "In our tests of r²SCAN on three crystals like wurtzite, d₃₃ was 2 to 20% from the measured one, and a soft crystal's coefficients, or those whose electrons' and atoms' parts largely cancel, can be much further off; none of those tests was on a magnet."}, "notes": ["The remaining notes are on the crystal's structure and ground state.", "In our tests on five chlorides and bromides, the gap in r²SCAN with a U was up to 1.5 eV too narrow. We have tested no fluoride, whose gap may be several eV too narrow.", "r²SCAN+U can choose the wrong magnetic order, or give one to a crystal that really has none."], "structure": {"cell": {"a": 4.942, "c": 9.668}, "sites": [["Ag", "2a", 0, 0, 0], ["Ni", "2a", 0, 0, 0.3302], ["Rh", "2a", 0, 0, 0.6682], ["F", "4c", 0.1732, 0.1732, 0.504], ["F", "4c", 0.2117, 0.2117, 0.8113], ["F", "4c", 0.2143, 0.2143, 0.1843]], "relaxed_in": "r²SCAN+U (U = 2.4 eV on Ni)", "starting_structure": "a calculated one from the Alexandria database"}, "values": {"largest_longitudinal_e_C_per_m2": null, "largest_longitudinal_d_pC_per_N": null, "largest_shear_d_pC_per_N": null, "size_of_hydrostatic_d_pC_per_N": null, "largest_longitudinal_g_mV_m_per_N": null, "largest_thickness_coupling_k2_percent": null, "largest_shear_thickness_coupling_k2_percent": null, "largest_clamped_film_e31f_C_per_m2": null, "largest_harvesting_figure_GPa": null, "e_C_per_m2": null, "d_pC_per_N": null}, "ground_state": {"method": "r²SCAN+U", "program": "dft", "energy_above_hull_meV_per_atom": 82, "magnetic_order": "antiferromagnetic"}, "notes_on_the_results": {"notes": ["No reliable coefficients were found. A vibration at Γ is imaginary, at 37i cm⁻¹, so in r²SCAN+U the crystal would distort, unless zero-point motion or heat holds it. The response to a strain is given only at a minimum. That vibration's kinetic energy is 100% F. Moving the atoms along the vibration at 37i cm⁻¹ would lower the space group to Pnn2."]}, "run_times": {"this_property": ["r²SCAN+U finite-difference Γ-point phonons with their ground state (36 atoms, 32 k-points, spin-polarised): 88 min on 16 vCPUs (Intel Xeon).", "r²SCAN+U single point with Berry-phase polarisation, 55 runs (36 atoms, 54 k-points, spin-polarised): 52 s to 3.3 min each on 16 vCPUs, summing to 97 min.", "HSE06 single point (36 atoms, 12 k-points, spin-polarised): 2.9 min on 16 vCPUs (Intel Xeon).", "HSE06 DFPT permittivity and Born charges with their ground state (36 atoms, 12 k-points, further k-points of its own for the field's response, spin-polarised): 19 min on 32 vCPUs (Intel Xeon).", "Together these used 60 vCPU-hours."]}}